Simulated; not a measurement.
{"formula": "SrAg2Al2", "space_group": "I4/mmm", "property": "Bader charges", "method": {"name": "r²SCAN, with Bader's analysis of the density", "program": "our DFT code", "known_error": "In our tests on over 100 crystals, our DFT code's and VASP's mean charges of an element differed by 0.01 e in the median, and by about 0.3 e at most, in perchlorates, where our DFT code's match a calculation with all the electrons."}, "notes": ["A Bader charge is not an oxidation state: in a salt it's usually smaller, and in an alloy it also counts how the atoms share the space.", "Our own script averages the atoms' charges, and gives any maximum of the density on a bond between two like atoms of a non-metal or metalloid to those atoms.", "Electrons between the atoms, as in an electride, count as an atom's unless the density has a maximum there."], "caution": "The crystal's structure or ground state is in some doubt; see the notes after the results.", "values": {"mean_charges_e": {"Sr": 1.4, "Ag": -1.24, "Al": 0.54}, "mean_basin_volumes_Å3": {"Sr": 19.7, "Ag": 27.9, "Al": 17.9}}, "structure": {"cell": {"a": 4.657, "c": 10.282}, "sites": [["Sr", "2a", 0, 0, 0], ["Ag", "4d", 0, 0.5, 0.25], ["Al", "4e", 0, 0, 0.3716]], "relaxed_in": "r²SCAN", "starting_structure": "a calculated one from the Alexandria database"}, "ground_state": {"method": "r²SCAN", "program": "our DFT code", "energy_above_hull_meV_per_atom": 58, "magnetic_order": "none"}, "notes_on_the_results": {"notes": ["The remaining notes are on the crystal's structure and ground state.", "Another structure of this formula, one built by analogy with a form of SrAu₂Al₂, in space group P4/nmm, lies 12 meV per atom below the crystal."]}, "run_times": {"this_property": ["Our DFT code, r²SCAN single point with Bader charges (5 atoms, 864 k-points): 9 s on 4 vCPUs (AMD EPYC)."]}}